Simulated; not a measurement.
{"formula": "Ba2Pr2Co4O11", "space_group": "P2/m", "property": "electric field gradients and quadrupole couplings", "method": {"name": "r²SCAN+U (U = 2.3 eV on Co)", "program": "our DFT code", "known_error": "In our tests on 74 crystals, none a known magnet or with a U, 83 quadrupole couplings lay typically 10% from the measured ones, but small ones can be far off, and in four salts with nearly degenerate d orbitals Fe's Mössbauer splittings were mostly 1.6 to 3 times too large."}, "notes": ["The gradients are for atoms at rest. Vzz is the tensor's principal value of largest size. A coupling is the size of eQVzz/h, for the isotope's tabulated quadrupole moment Q (Stone, IAEA, INDC(NDS)-0833, 2021). A site's number counts its element's sites in the structure's order.", "The gradients are those of the magnetic state, whose order, uneven filling of the orbitals or slight distortion can give a site a gradient or an asymmetry that the structure's symmetry forbids. Where it makes a site's atoms differ, the largest is given. An NQR line leaves out the hyperfine field of that order, which would split it.", "In our tests on five metals of lanthanides with 4f in the core, each relaxed in both codes, our DFT code's and VASP's gradients at atoms other than the lanthanide and Pt differed by up to a quarter, and small ones and their asymmetries by more.", "Any hyperfine field from the 4f moments of Pr is left out.", "The remaining notes are on the crystal's structure and ground state.", "Pr is calculated as trivalent, with its 4f electrons held in the core, so their moment and levels are left out. Its PAW file is pslibrary's, regenerated with an added f projector that was set by agreement with VASP.", "r²SCAN+U can choose the wrong magnetic order, or give one to a crystal that really has none.", "With a U, an order of the d orbitals can distort a crystal far more than it really does."], "caution": "The crystal's structure or ground state is in some doubt; see the notes after the results.", "values": {"sites": {"Ba": {"Vzz_1e21_V_per_m2": -6.21, "asymmetry": 0.76, "isotope": "137Ba", "quadrupole_coupling_size_MHz": 35.5, "highest_NQR_line_MHz": 19.4}, "Pr": {"Vzz_1e21_V_per_m2": null}, "Co1": {"Vzz_1e21_V_per_m2": -11.0, "asymmetry": 0.2, "Vzz_axis": "at 87° to its shortest bond (to O)", "isotope": "59Co", "quadrupole_coupling_size_MHz": 112, "highest_NQR_line_MHz": 23.9}, "Co2": {"Vzz_1e21_V_per_m2": 8.7, "asymmetry": 0.04, "Vzz_axis": "towards a neighbouring O", "isotope": "59Co", "quadrupole_coupling_size_MHz": 88.3, "highest_NQR_line_MHz": 18.9}, "O1": {"Vzz_1e21_V_per_m2": 10.1, "asymmetry": 0.12, "isotope": "17O", "quadrupole_coupling_size_MHz": 6.24, "highest_NQR_line_MHz": 1.87}, "O2": {"Vzz_1e21_V_per_m2": 9.31, "asymmetry": 0.17, "isotope": "17O", "quadrupole_coupling_size_MHz": 5.76, "highest_NQR_line_MHz": 1.72}, "O3": {"Vzz_1e21_V_per_m2": 10.5, "asymmetry": 0.49, "isotope": "17O", "quadrupole_coupling_size_MHz": 6.51, "highest_NQR_line_MHz": 1.87}, "O4": {"Vzz_1e21_V_per_m2": 9.38, "asymmetry": 0.04, "isotope": "17O", "quadrupole_coupling_size_MHz": 5.81, "highest_NQR_line_MHz": 1.74}, "O5": {"Vzz_1e21_V_per_m2": 10.5, "asymmetry": 0.3, "isotope": "17O", "quadrupole_coupling_size_MHz": 6.49, "highest_NQR_line_MHz": 1.91}, "O6": {"Vzz_1e21_V_per_m2": 7.32, "asymmetry": 0.42, "isotope": "17O", "quadrupole_coupling_size_MHz": 4.53, "highest_NQR_line_MHz": 1.31}, "O7": {"Vzz_1e21_V_per_m2": 6.51, "asymmetry": 0.55, "isotope": "17O", "quadrupole_coupling_size_MHz": 4.03, "highest_NQR_line_MHz": 1.15}}}, "structure": {"cell": {"a": 7.7, "b": 3.946, "c": 7.895, "beta": 90.15}, "sites": [["Ba", "2m", 0.0002, 0, 0.7514], ["Pr", "2m", 0.4984, 0, 0.7692], ["Co", "2n", 0.2506, 0.5, 0.001], ["Co", "2n", 0.2519, 0.5, 0.4991], ["O", "1b", 0, 0.5, 0], ["O", "1e", 0.5, 0.5, 0], ["O", "1f", 0, 0.5, 0.5], ["O", "2m", 0.2671, 0, 0.9998], ["O", "2m", 0.3002, 0, 0.5009], ["O", "2n", 0.2917, 0.5, 0.7271], ["O", "2n", 0.2965, 0.5, 0.2736]], "relaxed_in": "r²SCAN+U (U = 2.3 eV on Co)", "starting_structure": "a calculated one from the Open Quantum Materials Database"}, "ground_state": {"method": "r²SCAN+U", "program": "our DFT code", "energy_above_hull_meV_per_atom": 15, "magnetic_order_without_4f_moments": "antiferromagnetic"}, "notes_on_the_results": {"notes": ["In 10²¹ V/m², Vzz comes out as +2.82 (asymmetry 0.50) at Pr. That isn't given as a value, since the 4f electrons are frozen as a round shell, which leaves out their own gradient.", "By Löwdin's projections, Co1's d orbitals hold 7.17 electrons, and dxy + dx²−y² − (dxz + dyz)/2 − dz² is −0.55, with z along the axis of Vzz; Co2's d orbitals hold 6.97 electrons, and dxy + dx²−y² − (dxz + dyz)/2 − dz² is +0.62, with z along the axis of Vzz. These counts move charge from anions to cations, so they compare only between sites with like neighbours, and to about 0.03 electron. A positive imbalance makes Vzz more positive, but uneven p orbitals, which aren't counted, often outweigh it.", "At Ba, O1, O2, O3, O4, O5, O6 and O7, a coarser mesh of k-points may change the gradient by up to a quarter, or by 0.04 × 10²¹ V/m² where it is small.", "The remaining notes are on the crystal's structure and ground state.", "The crystal's structure is within 0.1 Å of space group Pmmm.", "The crystal's relaxation began in space group Pmmm with 19 atoms in the primitive cell, and didn't keep that symmetry.", "Another structure of this formula, one from the Materials Project in space group I4/mmm, lies 9 meV per atom below the crystal.", "The electrons with a U may settle in several states, and this is the lowest that a search found in this cell.", "The crystal comes out as a metal with its U, which suits insulators: a U favours moments, and an order of charges or orbitals that would open a gap can be missed."]}, "run_times": {"this_property": ["Our DFT code, r²SCAN+U single point with electric field gradients, 2 runs (38 atoms, spin-polarised): 5.7 min (112 k-points) and 18 min (224 k-points) on 16 vCPUs (AMD EPYC).", "Our DFT code, r²SCAN+U single point (38 atoms, 200 k-points, spin-polarised): 41 min on 16 vCPUs (AMD EPYC).", "Together these used 17 vCPU-hours."]}}